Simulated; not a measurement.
{"material": "amorphous As₂₉Se₅₅Te₁₆", "family": "selector and phase-change alloys", "design": {"base": "Se", "second": "As", "second_percent": 29, "third": "Te", "third_percent": 16, "fourth": null, "fourth_percent": 0}, "nominal_atomic_percent": {"As": 29.0, "Se": 55.0, "Te": 16.0}, "method": "One cell of this glass, which learned potentials quenched from the melt and DFT then relaxed. One cell's values scatter about the glass's. The melts were cooled under a load, which was chosen to bring six trial glasses near their measured densities. So fast a quench leaves more disorder than a real glass has, and the composition may really crystallise or unmix. VASP then calculated the cells in r²SCAN+rVV10 at one k-point, without spin. A cell counts as relaxed if no force is over 0.15 eV/Å. A learned potential proposes how the ions follow a strain or a field, and directions in which it slides are pinned. That can leave one cell's modulus a fifth too high. The moduli are Voigt's averages, an upper bound. Neighbours are counted within 0.4 Å of the sum of their covalent radii but not across four-membered rings, and their means are over the atoms. The mean bond length averages each kind of bond's median. The formation energy is from the elements' crystals and molecules, whose runs had their own cutoff and k-meshes, with no correction. The electrons' responses are plain r²SCAN's. The spectrum is of independent electrons on a finer mesh, with the empty bands raised by HSE06's shift. Tauc's line is fitted where α is 100,000 to 400,000 per cm. The index is at 1550 nm, from that spectrum alone. The index leaves out the defects' absorption, below the Tauc gap or under 0.25 eV in r²SCAN. A nearly gapless cell's index can be a fifth from the others'.", "check_against_measurements": {"summary": "Against measurements on chalcogenide films and glasses, this method's mean error, and its root-mean-square error in a change, were: density 3% low and 4% (32 cases, and 1 with no value); Young's modulus 14% low and 20% (32 cases); index 7% high and 11% (18 cases); dielectric constant κ 4% high and 24% (8 cases, and 2 with no value); Tauc gap 22% low and 29% (27 cases). Over amorphous materials of all sorts, they were 1% high and 2% for 50 bond lengths, and 1% high and 13% for 53 coordination numbers. Between like materials the Tauc gap did no better than predicting no change. There were too few cases to judge dielectric constant κ. No formation energy or thermal conductivity was compared.", "properties": {"density": {"bar": "met", "least_change_taken_as_resolved": "10%"}, "Young's modulus": {"bar": "missed, with an error in a change of 20%, against a bar of 13% and 44% for predicting no change", "least_change_taken_as_resolved": "22%"}, "refractive index": {"bar": "missed, with an error in a change of 11%, against a bar of 3.5% and 22% for predicting no change", "least_change_taken_as_resolved": "13%"}, "mean bond length": {"bar": "missed, with an error in a change of 2.7% among films, against a bar of 2% and 22% for predicting no change", "least_change_taken_as_resolved": "4%"}, "mean coordination number": {"bar": "missed, with an error in a change of 13% (15% among films), against a bar of 10% and 69% for predicting no change", "least_change_taken_as_resolved": "17%"}}, "failed": {"Tauc gap, between like materials": "an error in a change of 29%, against a bar of 9% and 24% for predicting no change"}}, "atoms_in_the_cell": {"As": 30, "Se": 56, "Te": 16}, "density_g_per_cm3": 4.657, "youngs_modulus_gpa": 16.285, "mean_coordination": 2.275, "mean_bond_length_angstrom": 2.472, "formation_energy_ev_per_atom": 0.002, "bulk_modulus_gpa": 12.818, "shear_modulus_gpa": 6.32, "failures": [], "structure_from_the_learned_potential": {"cubic_cell_side_angstrom": 14.467, "positions_angstrom": {"As": [[1.555, 0.056, 1.061], [3.705, 0.928, 9.41], [5.149, 1.253, 1.186], [10.497, 1.187, 1.93], [1.247, 8.995, 10.241], [11.111, 3.757, 4.277], [2.481, 6.259, 4.671], [2.973, 13.967, 12.749], [2.65, 3.226, 2.475], [1.395, 9.519, 13.894], [6.344, 4.535, 7.457], [14.083, 10.254, 4.801], [3.315, 1.947, 12.718], [10.465, 6.318, 1.688], [2.602, 0.577, 7.185], [8.966, 4.308, 13.201], [6.467, 13.252, 10.131], [10.843, 9.313, 13.198], [12.664, 6.365, 6.328], [7.803, 10.051, 12.645], [11.312, 1.443, 12.654], [7.698, 10.366, 8.897], [0.149, 5.445, 10.9], [7.996, 13.603, 3.122], [11.623, 9.269, 2.248], [8.561, 8.545, 3.881], [4.946, 10.13, 0.315], [6.507, 2.16, 4.042], [12.549, 12.316, 12.168], [7.851, 1.684, 9.633]], "Se": [[6.997, 6.81, 7.929], [7.53, 8.035, 13.988], [12.554, 3.921, 6.194], [14.217, 7.695, 11.615], [8.973, 1.863, 13.124], [11.48, 7.067, 13.097], [0.608, 14.223, 13.336], [14.416, 13.142, 2.216], [1.129, 10.783, 11.838], [8.585, 6.196, 3.241], [13.218, 0.078, 6.915], [6.844, 0.107, 8.122], [14.202, 8.169, 3.618], [8.462, 0.913, 4.708], [10.516, 13.702, 12.051], [6.159, 8.956, 3.716], [13.718, 13.244, 10.286], [2.794, 11.183, 0.522], [14.391, 4.262, 13.05], [2.352, 2.512, 10.577], [5.463, 11.294, 9.153], [4.688, 5.385, 4.091], [3.51, 8.39, 10.939], [8.622, 12.114, 10.26], [12.346, 4.662, 10.319], [0.428, 1.687, 7.422], [0.674, 2.235, 1.558], [12.461, 10.346, 0.263], [11.997, 11.03, 3.834], [4.978, 0.375, 3.449], [1.746, 8.756, 6.718], [6.391, 3.569, 9.676], [12.082, 1.628, 3.71], [0.037, 6.435, 7.819], [5.48, 10.756, 12.508], [10.179, 13.273, 2.19], [7.176, 2.438, 1.724], [6.067, 11.886, 1.529], [3.126, 7.923, 13.206], [1.119, 4.423, 3.857], [10.311, 4.156, 0.707], [8.359, 3.732, 6.44], [3.106, 4.842, 0.664], [11.652, 10.344, 11.113], [12.299, 0.999, 0.332], [7.884, 8.69, 10.633], [3.388, 5.843, 8.923], [3.027, 12.001, 4.21], [6.735, 4.63, 14.092], [12.313, 5.417, 2.95], [2.898, 13.359, 10.438], [10.575, 6.684, 7.565], [5.644, 1.612, 12.345], [3.845, 2.548, 6.417], [1.337, 12.218, 7.843], [9.236, 9.755, 1.875]], "Te": [[3.049, 10.937, 6.659], [9.799, 12.474, 6.602], [6.1, 13.782, 14.117], [0.785, 5.819, 0.359], [7.674, 11.765, 5.008], [11.785, 14.387, 9.005], [10.444, 9.714, 7.079], [1.18, 13.689, 4.374], [6.407, 6.412, 12.311], [10.912, 6.722, 10.202], [2.105, 4.444, 7.173], [13.172, 9.82, 7.313], [5.157, 7.103, 2.259], [9.844, 2.734, 8.259], [2.222, 8.165, 2.751], [4.555, 7.661, 7.529]]}}, "structure_relaxed_by_dft": {"cubic_cell_side_angstrom": 14.59, "positions_angstrom": {"As": [[1.768, 14.405, 1.41], [3.689, 0.802, 9.742], [4.825, 0.775, 0.854], [10.841, 1.491, 1.79], [0.636, 9.249, 10.424], [11.316, 3.726, 4.33], [2.417, 6.266, 4.772], [3.006, 14.052, 13.008], [2.759, 3.249, 2.613], [1.578, 9.492, 14.02], [6.531, 4.53, 7.241], [0.237, 9.972, 5.589], [3.139, 2.009, 12.942], [10.102, 6.347, 2.132], [2.441, 0.537, 7.577], [9.117, 4.236, 13.802], [7.756, 13.474, 9.886], [10.823, 9.088, 14.0], [12.799, 6.405, 6.34], [7.839, 10.373, 11.916], [10.952, 1.289, 12.791], [7.767, 10.611, 8.061], [0.269, 5.579, 11.133], [8.077, 13.991, 2.597], [11.515, 9.211, 2.94], [8.325, 8.902, 4.206], [5.225, 9.982, 14.313], [6.192, 2.198, 3.666], [12.2, 12.344, 12.791], [8.13, 2.282, 9.991]], "Se": [[7.2, 6.828, 7.597], [7.851, 8.304, 13.12], [12.826, 3.991, 6.211], [14.221, 7.709, 11.977], [8.838, 1.784, 13.823], [11.216, 6.75, 13.475], [0.759, 13.882, 13.873], [0.206, 13.091, 2.694], [0.745, 10.883, 12.206], [8.846, 6.498, 4.198], [13.229, 0.099, 7.434], [7.401, 0.687, 8.369], [14.341, 8.151, 4.094], [8.449, 1.37, 3.94], [10.137, 13.583, 12.481], [5.957, 9.123, 3.661], [13.427, 13.064, 10.82], [3.17, 11.09, 0.332], [0.106, 4.377, 13.241], [2.31, 2.477, 10.74], [6.024, 12.099, 8.913], [4.662, 5.47, 4.149], [3.031, 8.847, 10.606], [9.497, 12.161, 8.744], [12.595, 4.719, 10.518], [0.343, 1.759, 7.803], [0.916, 2.064, 1.577], [12.779, 9.415, 0.875], [12.095, 11.465, 3.596], [5.03, 0.134, 3.248], [1.692, 8.725, 7.118], [6.358, 3.856, 9.58], [12.367, 1.651, 3.692], [0.058, 6.546, 7.822], [5.445, 10.885, 12.071], [10.326, 13.737, 1.814], [6.154, 2.729, 1.276], [6.592, 11.629, 0.903], [3.082, 7.969, 12.759], [1.091, 4.434, 3.814], [8.797, 4.408, 1.599], [8.557, 3.497, 6.527], [3.29, 4.821, 0.736], [11.391, 10.233, 11.903], [12.515, 1.23, 0.046], [7.988, 9.053, 9.889], [3.625, 5.87, 8.9], [3.359, 12.402, 5.023], [6.836, 4.931, 13.336], [12.215, 5.341, 2.761], [2.661, 13.419, 10.749], [10.832, 6.753, 7.782], [5.475, 1.676, 12.638], [3.766, 2.312, 6.586], [0.988, 12.224, 8.141], [9.244, 9.642, 2.099]], "Te": [[3.022, 11.097, 7.333], [10.562, 12.157, 5.557], [6.305, 13.717, 13.952], [1.06, 5.968, 0.413], [7.944, 12.241, 4.618], [11.846, 0.106, 9.529], [10.6, 9.172, 6.764], [1.315, 13.848, 4.863], [7.134, 6.425, 11.317], [11.052, 6.668, 10.812], [2.305, 4.367, 7.26], [13.0, 10.382, 7.514], [5.154, 7.127, 2.277], [10.056, 3.372, 8.576], [2.168, 8.232, 2.957], [4.749, 7.592, 7.373]]}}, "run_times": ["melt and quench on a learned NEP in LAMMPS, and an anneal on PET-MAD-S 1.6, 6 runs (98 to 102 atoms): 1,088 to 1,169 s each on 4 vCPUs (AMD EPYC).", "r²SCAN+rVV10 relaxation in VASP, 6 runs (98 to 102 atoms): 1,477 to 2,620 s each on 16 vCPUs (AMD EPYC, Intel Xeon).", "r²SCAN response to a field in VASP, with no result, 3 runs: 48 to 137 s each on 16 vCPUs (AMD EPYC).", "r²SCAN+rVV10 elastic constants in VASP, 6 runs (98 to 102 atoms): 588 to 1,851 s each on 16 vCPUs (AMD EPYC, Intel Xeon).", "HSE06 levels in VASP, 4 runs (98 to 102 atoms): 191 to 259 s each on 16 vCPUs (AMD EPYC, Intel Xeon).", "r²SCAN optical spectrum in VASP, 4 runs (98 to 102 atoms): 397 to 1,411 s each on 16 vCPUs (AMD EPYC, Intel Xeon).", "r²SCAN response to a field in VASP (102 atoms): 6,964 s on 16 vCPUs (AMD EPYC).", "r²SCAN+rVV10 force constants in VASP (102 atoms): 715 s on 16 vCPUs (Intel Xeon)."]}